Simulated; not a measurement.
{"formula": "CsPbI3", "space_group": "Pnma", "property": "relaxed structure and ground state", "method": {"name": "RPBE", "program": "dft", "in_general": "The crystal is relaxed with density functional theory in a plane-wave PAW code, using RPBE, a GGA functional, with spin. DFT starts from a learned potential's guess (PET-MAD or PET-OMat) where that lies near the starting structure, and from the starting structure too where the guess goes far. A few collinear magnetic orders are tried wherever a moment survives, and the relaxation keeps the starting symmetry unless such an order lowers it. All this is at 0 K, for perfectly ordered crystals, without zero-point energy, spin–orbit coupling, a Hubbard U or long-range dispersion forces.", "caveats": ["Spin–orbit coupling, which is left out, may narrow this gap. In our tests on 186 insulators with lead, pooled over methods from PBE and r²SCAN to hybrids and G₀W₀, it took 0.3 eV off the gap in the median, and up to 1.4.", "Two forms have this group. This is the black perovskite, and the yellow form is calculated apart."]}, "values": {"volume_Å3_per_atom": 54.54, "density_g_per_cm3": 4.39, "formation_energy_eV_per_atom": -1.05, "band_gap_eV": 1.98, "least_direct_gap_eV": 1.98, "magnetic_order": "none"}, "structure": {"cell": {"a": 9.279, "b": 12.974, "c": 9.061}, "sites": [["Cs", "4c", 0.0568, 0.25, 0.4843], ["Pb", "4a", 0, 0, 0], ["I", "4c", 0.4882, 0.25, 0.5724], ["I", "8d", 0.2085, 0.5371, 0.7069]], "relaxed_in": "RPBE", "starting_structure": "a measured one from the Crystallography Open Database", "before_relaxation": {"space_group": "Pnma", "cell": {"a": 8.864, "b": 12.484, "c": 8.578}, "sites": [["Cs", "4c", 0.0616, 0.25, 0.4799], ["Pb", "4a", 0, 0, 0], ["I", "4c", 0.497, 0.25, 0.5646], ["I", "8d", 0.1987, 0.5327, 0.6955]]}}, "measured": ["Measured at 295 K: a = 8.864 Å, b = 12.484 Å and c = 8.578 Å (Straus et al., Journal of the American Chemical Society, 2019; COD 4127359). The relaxed volume is 14.9% larger. In the measured cell, the relaxed fractional coordinates put every atom within 0.15 Å of its measured place."], "notes_on_the_results": {"notes": ["Relaxed CsPbI₃: space group Pnma, 20 atoms in the primitive cell, 54.54 Å³ per atom, 4.39 g/cm³", "Neighbours: Cs has 8 I at 4.07 to 4.46 Å [1 more I at 5.08 Å]. Pb has 6 I (2 at 3.31, 2 at 3.32 and 2 at 3.33 Å) [PbI₆ octahedron]. I1 has 2 Pb at 3.31 Å (157° apart) and 2 Cs at 4.07 and 4.08 Å. I2 has 2 Pb at 3.32 and 3.33 Å (155° apart) and 3 Cs (1 at 4.09, 1 at 4.32 and 1 at 4.46 Å).", "DFT ends in this structure both from the starting structure and from a learned potential's guess.", "Formation energy: −1.050 eV per atom, from bcc Cs (space group Im-3m), fcc Pb (space group Fm-3m) and solid I₂ (space group Cmce).", "Magnetism: no moments survive from a start with parallel spins.", "Band gap (RPBE): 1.98 eV, direct, at Γ. Spin–orbit coupling, which is left out, may narrow this gap. In our tests on 186 insulators with lead, pooled over methods from PBE and r²SCAN to hybrids and G₀W₀, it took 0.3 eV off the gap in the median, and up to 1.4."]}, "run_times": {"this_calculation": ["RPBE single point, 2 runs (20 atoms, spin-polarised): 77 s (12 k-points) and 86 s (18 k-points) on 4 vCPUs (Intel Xeon).", "RPBE relaxation, 3 runs (20 atoms): from 53 s (8 k-points, 4 steps) to 1.7 min (12 k-points, 6 steps) on 4 vCPUs (Intel Xeon), summing to 3.7 min.", "RPBE relaxation (20 atoms, 36 k-points, 4 steps): 22 s on 16 vCPUs (AMD EPYC).", "RPBE single point with band energies (20 atoms, 8 k-points, bands at 47 k-points): 27 s on 16 vCPUs (Intel Xeon).", "RPBE single point with band energies (20 atoms, 8 k-points, bands at 4 k-points): 32 s on 4 vCPUs (Intel Xeon).", "Together these used 41 vCPU-minutes."]}}